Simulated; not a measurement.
{"formula": "Ag3PO4", "space_group": "Pmn2_1", "property": "band gap under pressure", "method": {"name": "r²SCAN, from cells of slightly less and more volume with the shape and atoms relaxed, at 0 K", "program": "dft", "known_error": "In our tests of r²SCAN on nine mostly stiff crystals without moments, the gap's dE/d ln V was on average 1.0 eV from the measured one and its dE/dP 7 meV per GPa, though a soft crystal's error per GPa can be many times that."}, "notes": ["The remaining notes are on the crystal's structure and ground state.", "r²SCAN puts Cu's and Ag's filled d levels too high, so such a compound's gap is typically 0.8 to 1.5 eV too narrow, and can close."], "caution": "The crystal's structure or ground state is in some doubt; see the notes after the results.", "values": {"gap_slope_with_pressure_meV_per_GPa": 14.1, "gap_slope_with_log_volume_eV": -1.02, "least_direct_gap_slope_with_log_volume_eV": -1.5, "hydrostatic_bulk_modulus_GPa": 72.4}, "structure": {"cell": {"a": 6.737, "b": 6.17, "c": 5.415}, "sites": [["Ag", "2a", 0, 0.1896, 0], ["Ag", "4b", 0.2128, 0.2924, 0.4663], ["P", "2a", 0, 0.7933, 0.4612], ["O", "2a", 0, 0.0129, 0.5976], ["O", "2a", 0, 0.8275, 0.179], ["O", "4b", 0.1872, 0.6629, 0.5385]], "relaxed_in": "r²SCAN", "starting_structure": "a calculated one from the Open Quantum Materials Database"}, "ground_state": {"method": "r²SCAN", "program": "dft", "energy_above_hull_meV_per_atom": 24, "band_gap_eV": 0.69, "magnetic_order": "none"}, "notes_on_the_results": {"notes": ["With 2% less and more volume (steps of 0.02 in ln V), and the shape and atoms relaxed, the pressure changes by +1.49 and −1.41 GPa, which is a bulk modulus of 72.4 GPa. Each 1% of volume changes a by 0.16%, b by 0.32% and c by 0.51%.", "The r²SCAN gap changes by +21 meV when squeezed and by −20 meV when stretched, so dE/d ln V is −1.02 eV and dE/dP is 14.1 meV per GPa.", "The least direct gap changes by +34 meV when squeezed and by −26 meV when stretched, so its dE/d ln V is −1.50 eV and its dE/dP is 20.7 meV per GPa.", "The remaining notes are on the crystal's structure and ground state.", "The crystal lies 24 meV per atom above another structure of this formula, one built by analogy with a form of Ag₃VO₄, in space group C2/c.", "Another structure of this formula, a measured one (COD 1007043) in space group P-43n, lies 12 meV per atom below the crystal."]}, "run_times": {"this_property": ["r²SCAN relaxation in a fixed cell, 8 runs (16 atoms, 160 k-points): from 16 s (3 steps) to 30 s (5 steps) on 16 vCPUs (AMD EPYC), summing to 3.1 min.", "r²SCAN single point with band energies, 3 runs (16 atoms, 120 k-points): from 9 s (bands at 43 k-points) to 12 s (bands at 44 k-points) on 16 vCPUs (AMD EPYC), summing to 32 s.", "Together these used 58 vCPU-minutes."]}}